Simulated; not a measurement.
{"formula": "CsLiThSe3", "space_group": "Cmcm", "property": "spin–orbit splittings at the band edges", "method": {"name": "r²SCAN with spin–orbit coupling", "program": "dft", "known_error": "In our tests on 11 semiconductors with no atom heavier than tellurium, r²SCAN's split-off energies were typically 5% under the measured ones (in Carrier and Wei, arXiv:cond-mat/0403409), while its gaps are usually too narrow, and its spin splittings have had only one test against measurement (Sakano et al., arXiv:1205.3005)."}, "notes": ["The bands, and so the gap, were made self-consistent with spin–orbit coupling, with no atom moved.", "The crystal has an inversion, which with time reversal keeps every level twofold, so no band's spins are split.", "Coordinates of k are in the reciprocal axes of the conventional cell.", "The remaining notes are on the crystal's structure and ground state.", "The gap in r²SCAN+rVV10 is typically 20 to 30% too narrow, by our tests."], "structure": {"cell": {"a": 4.338, "b": 15.314, "c": 11.238}, "sites": [["Cs", "4c", 0, 0.2604, 0.25], ["Li", "4c", 0, 0.5408, 0.25], ["Th", "4a", 0, 0, 0], ["Se", "4c", 0, 0.9507, 0.25], ["Se", "8f", 0, 0.3785, 0.5521]], "relaxed_in": "r²SCAN+rVV10", "starting_structure": "a calculated one from the Alexandria database"}, "values": {"r²SCAN_gap_without_the_coupling_eV": 2.83, "r²SCAN_gap_with_the_coupling_eV": 2.82, "valence_top_at": "near k = (0, 1, 0.17)", "conduction_bottom_at": "zone-boundary point k = (0, 1, 0)", "valence_spin_splitting_meV": 0, "valence_spin_splitting_coefficient_α_eV_Å": 0, "conduction_spin_splitting_meV": 0, "conduction_spin_splitting_coefficient_α_eV_Å": 0}, "ground_state": {"method": "r²SCAN+rVV10", "program": "dft", "energy_above_hull_meV_per_atom": 0, "magnetic_order": "none"}, "notes_on_the_results": {"notes": ["Without the coupling, neither edge is a threefold level that lies clear of the other bands, so no split-off energy is given."]}, "run_times": {"this_property": ["r²SCAN single point, 2 runs (12 atoms): 15 s (24 k-points) and 26 s (120 k-points) on 4 vCPUs (Intel Xeon).", "r²SCAN single point with band energies (12 atoms, 24 k-points, bands at 49 k-points): 15 s on 16 vCPUs (Intel Xeon).", "r²SCAN single point with band energies (12 atoms, 24 k-points, bands at 20 k-points): 20 s on 4 vCPUs (Intel Xeon).", "r²SCAN+SOC single point with band energies (12 atoms, 24 k-points, with a search for the band edges over many further k-points): 26 s on 16 vCPUs (Intel Xeon).", "Together these used 15 vCPU-minutes."]}}